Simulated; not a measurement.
{"formula": "CaIn2Ga2", "space_group": "I4/mmm", "property": "orbital make-up of the electronic states", "method": {"name": "r²SCAN, with Löwdin's projections of the states", "program": "our DFT code", "known_error": "In our tests on 61 crystals, our DFT code and VASP agreed within 0.05 eV on a centre and 1 point on a share nine times in ten, but another choice of orbitals often changes a share by 10 to 60% of itself, and typically moves a centre by 0.1 eV, or by 0.3 for an early metal's d and 0.7 for a metal's p."}, "notes": ["Our DFT code projects the states on free atoms' orbitals, made orthogonal by Löwdin's method, and our own script averages over energy, so counts and shares are approximate.", "A shell's centre is the mean energy of the middle 80% of its filled states, over all its element's atoms, and its marks are the means around their 10% and 90% points. Its count includes its share of the bonds, so a formally empty shell has one too.", "Energies are from the Fermi level, and states are counted down to −17 eV. A shell may have gaps between its marks, so its centre is a mean and needn't be a level. Weight in a distant band can pull a mark far out, and the centre too.", "Densities of states are of both spins, and are converged to about 5%, except beside narrow peaks and in dips. Those at the Fermi level are averaged over about 0.1 eV, so beside a steep edge they take in its tail.", "The rest of the states lies in shells that aren't named, such as most elements' outer s, or in no orbital, as between the atoms. Most metals' empty p shells aren't projected on, so their neighbours' counts and shares take in part of that weight.", "The empty d shell of Ca is projected on for the shares, and not for the counts.", "The d shell of Ca is wide enough to take in part of the neighbours' states, so its weight at the Fermi level can be too high.", "These states are calculated without spin–orbit coupling, which would split In 5p."], "values": {"filled_shells": {"In 5s": {"electrons_per_atom": 1.1, "centre_eV": -5.82, "lower_mark_eV": -9.8, "upper_mark_eV": -1.3}, "In 5p": {"electrons_per_atom": 2.1, "centre_eV": -3.89, "lower_mark_eV": -8.6, "upper_mark_eV": -1.0}, "Ga 4s": {"electrons_per_atom": 1.1, "centre_eV": -7.04, "lower_mark_eV": -9.8, "upper_mark_eV": -2.9}, "Ga 4p": {"electrons_per_atom": 2.5, "centre_eV": -3.33, "lower_mark_eV": -7.5, "upper_mark_eV": -0.9}}, "states_at_the_fermi_level_per_eV_per_atom": 0.24, "mean_states_per_eV_per_atom_in_ranges_from_the_fermi_level": {"−1.5 to 0 eV": 0.3, "−0.3 to 0 eV": 0.25, "0 to 0.3 eV": 0.21, "0 to 1.5 eV": 0.45}, "shares_at_the_fermi_level_percent": {"Ga 4p": 32, "In 5p": 24, "In 5s": 14, "Ca 3d": 13, "Ga 4s": 10, "the rest": 7}, "states_at_the_fermi_level_per_eV_per_atom_of_its_element": {"Ca 3d": 0.15, "In 5s": 0.084, "In 5p": 0.14, "Ga 4s": 0.058, "Ga 4p": 0.19}}, "structure": {"cell": {"a": 4.595, "c": 11.231}, "sites": [["Ca", "2a", 0, 0, 0], ["In", "4d", 0, 0.5, 0.25], ["Ga", "4e", 0, 0, 0.392]], "relaxed_in": "r²SCAN", "starting_structure": "a calculated one from the Alexandria database"}, "ground_state": {"method": "r²SCAN", "program": "our DFT code", "energy_above_hull_meV_per_atom": 40, "magnetic_order": "none"}, "notes_on_the_results": {"notes": ["Within 1.5 eV of the Fermi level the density of states, per eV and atom and averaged over about 0.1 eV, is highest (0.58) at +1.30 eV. Within 1.5 eV of the Fermi level it is lowest (0.20) at +0.10 eV."]}, "run_times": {"this_property": ["Our DFT code, r²SCAN single point with density of states, 2 runs (5 atoms, 8×8×8 k-mesh, 16×16×16 k-mesh for the density of states): 49 s each on 4 vCPUs (Intel Xeon).", "Of these, the runs added for the analysis of the shells (methods run: r²SCAN) used 3.3 vCPU-minutes.", "Of these, the runs added for the analysis of the Fermi level (methods run: r²SCAN) used 3.3 vCPU-minutes.", "A calculation may also rest on runs that weren't added for it."]}}